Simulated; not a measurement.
{"material": "amorphous P₀.₈Be₀.₂O₁.₃₄N₀.₅₇ on GaN", "family": "amorphous insulators on GaN and silicon carbide", "design": {"channel": "GaN", "host": "P", "guest": "Be", "share": 0.2, "nitrogen": 0.3}, "what": "one periodic stack of amorphous P₀.₈Be₀.₂O₁.₃₄N₀.₅₇ and GaN(0001), with two interfaces", "formula": "Be9Ga120H18N148O66P36", "method": "Quenched from the melt with the learned potential PET-MAD, and partly relaxed in r²SCAN with the channel's inner planes held. The barriers use this stack's line-up, HSE06 edges for the channel, and dielectric-dependent PBE0 edges for the vibrating glass. The channel is two mirrored halves, whose backs are capped with hydrogen and face each other across a gap.", "check_against_measurements": {"summary": "Barriers for holes were compared with 18 photoemission values from three groups, mostly of simple oxides on GaN. A change of insulator within one group's values was 0.63 eV off, against 1.03 eV for predicting no change, but among the metal oxides alone it was hardly better than predicting no change. Barriers for electrons failed the same check (1.6 eV off, no better than no change), and oxynitrides, the interface's own dipole and the other properties are unchecked.", "properties": {"barrier for holes": {"bar": "missed, with an error in a change of 0.63 eV, where 0.5 was allowed and predicting no change gives 1.03", "least_change_taken_as_resolved": "0.65 eV"}}, "failed": {"barrier for electrons": "an error in a change of 1.63 eV, against a bar of 0.50 and 1.60 for predicting no change"}}, "known_limit": "Against 12 measured cases on GaN and SiC, ten of this method's conduction edges were within about 0.8 eV, as often high as low. MgO's was about 3 eV too low, and that of an oxide of Al and Ti 1.5 eV too high. So a change in the barrier for electrons between insulators was no better than predicting none.", "caveats": ["By our own rule, a cell is partly crystallised if its cations' strongest Bragg peak is over half a perfect crystal's. Glassy ones have 0.15 to 0.4 of it, and some lie between.", "The hybrid's gaps of these glasses can miss those of real films by about 2 eV either way. Silica's is 9.9 eV against a measured 8.9 (Afanas'ev and Stesmans, 2000), and MgO's barriers on GaN are 2.3 eV for holes and 0.1 for electrons, against a measured 1.2 and 2.8 (Supardan and colleagues, 2019)."], "quench_ps": 13.8, "partly_crystallised": false, "strongest_bragg_peak_of_the_cations": 0.2, "barriers_ev": {"electrons": null, "holes": null}, "r2scan_gap_at_one_k_point_ev": 0.066, "largest_force_left_ev_angstrom": 0.111, "structure_from_learned_potential": {"lattice_angstrom": [[9.567, 5.524, 0.0], [-9.567, 5.524, 0.0], [0.0, 0.0, 51.357]], "sites_fractional": [["Ga", 0.9925, 0.5006, 0.5454], ["Ga", 0.1662, 0.8334, 0.5409], ["Ga", 0.0019, 0.0039, 0.5455], ["Ga", 0.1657, 0.3371, 0.5464], ["Ga", 0.3363, 0.6713, 0.5458], ["Ga", 0.3271, 0.1711, 0.5477], ["Ga", 0.5004, 0.501, 0.5464], ["Ga", 0.662, 0.8332, 0.5461], ["Ga", 0.502, 0.9982, 0.5459], ["Ga", 0.6688, 0.3252, 0.5467], ["Ga", 0.8249, 0.6686, 0.5452], ["Ga", 0.836, 0.1633, 0.5434], ["N", 0.164, 0.6648, 0.5344], ["N", 0.3339, 0.0033, 0.536], ["N", 0.1654, 0.1682, 0.5323], ["N", 0.335, 0.5041, 0.5344], ["N", 0.4993, 0.8349, 0.5323], ["N", 0.5013, 0.3311, 0.5361], ["N", 0.6609, 0.6672, 0.5323], ["N", 0.8324, 0.9934, 0.5331], ["N", 0.6655, 0.1621, 0.5323], ["N", 0.8254, 0.5006, 0.5339], ["N", 0.9987, 0.8328, 0.5345], ["N", 0.9975, 0.3373, 0.5336], ["Ga", 0.1666, 0.665, 0.4951], ["Ga", 0.3354, 0.0025, 0.4956], ["Ga", 0.1668, 0.1672, 0.4952], ["Ga", 0.3339, 0.5003, 0.4959], ["Ga", 0.5007, 0.8337, 0.495], ["Ga", 0.5005, 0.3333, 0.4965], ["Ga", 0.6652, 0.6668, 0.4951], ["Ga", 0.8328, 0.9982, 0.4952], ["Ga", 0.6664, 0.1662, 0.4949], ["Ga", 0.8315, 0.4997, 0.4956], ["Ga", 0.9984, 0.8335, 0.4951], ["Ga", 0.0003, 0.3337, 0.4954], ["N", 0.0, 0.5, 0.4833], ["N", 0.1667, 0.8333, 0.4833], ["N", 0.0, 0.0, 0.4833], ["N", 0.1667, 0.3333, 0.4833], ["N", 0.3333, 0.6667, 0.4833], ["N", 0.3333, 0.1667, 0.4833], ["N", 0.5, 0.5, 0.4833], ["N", 0.6667, 0.8333, 0.4833], ["N", 0.5, 0.0, 0.4833], ["N", 0.6667, 0.3333, 0.4833], ["N", 0.8333, 0.6667, 0.4833], ["N", 0.8333, 0.1667, 0.4833], ["Ga", 0.0, 0.5, 0.4452], ["Ga", 0.1667, 0.8333, 0.4452], ["Ga", 0.0, 0.0, 0.4452], ["Ga", 0.1667, 0.3333, 0.4452], ["Ga", 0.3333, 0.6667, 0.4452], ["Ga", 0.3333, 0.1667, 0.4452], ["Ga", 0.5, 0.5, 0.4452], ["Ga", 0.6667, 0.8333, 0.4452], ["Ga", 0.5, 0.0, 0.4452], ["Ga", 0.6667, 0.3333, 0.4452], ["Ga", 0.8333, 0.6667, 0.4452], ["Ga", 0.8333, 0.1667, 0.4452], ["N", 0.1667, 0.6667, 0.4327], ["N", 0.3333, 1.0, 0.4327], ["N", 0.1667, 0.1667, 0.4327], ["N", 0.3333, 0.5, 0.4327], ["N", 0.5, 0.8333, 0.4327], ["N", 0.5, 0.3333, 0.4327], ["N", 0.6667, 0.6667, 0.4327], ["N", 0.8333, 1.0, 0.4327], ["N", 0.6667, 0.1667, 0.4327], ["N", 0.8333, 0.5, 0.4327], ["N", 0.0, 0.8333, 0.4327], ["N", 1.0, 0.3333, 0.4327], ["Ga", 0.1667, 0.6667, 0.3946], ["Ga", 0.3333, 1.0, 0.3946], ["Ga", 0.1667, 0.1667, 0.3946], ["Ga", 0.3333, 0.5, 0.3946], ["Ga", 0.5, 0.8333, 0.3946], ["Ga", 0.5, 0.3333, 0.3946], ["Ga", 0.6667, 0.6667, 0.3946], ["Ga", 0.8333, 1.0, 0.3946], ["Ga", 0.6667, 0.1667, 0.3946], ["Ga", 0.8333, 0.5, 0.3946], ["Ga", 0.0, 0.8333, 0.3946], ["Ga", 1.0, 0.3333, 0.3946], ["N", 0.0, 0.5, 0.3821], ["N", 0.1667, 0.8333, 0.3821], ["N", 0.0, 0.0, 0.3821], ["N", 0.1667, 0.3333, 0.3821], ["N", 0.3333, 0.6667, 0.3821], ["N", 0.3333, 0.1667, 0.3821], ["N", 0.5, 0.5, 0.3821], ["N", 0.6667, 0.8333, 0.3821], ["N", 0.5, 0.0, 0.3821], ["N", 0.6667, 0.3333, 0.3821], ["N", 0.8333, 0.6667, 0.3821], ["N", 0.8333, 0.1667, 0.3821], ["Ga", 0.0, 0.5, 0.344], ["Ga", 0.1667, 0.8333, 0.344], ["Ga", 0.0, 0.0, 0.344], ["Ga", 0.1667, 0.3333, 0.344], ["Ga", 0.3333, 0.6667, 0.344], ["Ga", 0.3333, 0.1667, 0.344], ["Ga", 0.5, 0.5, 0.344], ["Ga", 0.6667, 0.8333, 0.344], ["Ga", 0.5, 0.0, 0.344], ["Ga", 0.6667, 0.3333, 0.344], ["Ga", 0.8333, 0.6667, 0.344], ["Ga", 0.8333, 0.1667, 0.344], ["N", 0.1667, 0.6667, 0.3316], ["N", 0.3333, 1.0, 0.3316], ["N", 0.1667, 0.1667, 0.3316], ["N", 0.3333, 0.5, 0.3316], ["N", 0.5, 0.8333, 0.3316], ["N", 0.5, 0.3333, 0.3316], ["N", 0.6667, 0.6667, 0.3316], ["N", 0.8333, 1.0, 0.3316], ["N", 0.6667, 0.1667, 0.3316], ["N", 0.8333, 0.5, 0.3316], ["N", 0.0, 0.8333, 0.3316], ["N", 1.0, 0.3333, 0.3316], ["H", 0.3333, 1.0, 0.3117], ["H", 0.1667, 0.1667, 0.3117], ["H", 0.3333, 0.5, 0.3117], ["H", 0.5, 0.8333, 0.3117], ["H", 0.6667, 0.6667, 0.3117], ["H", 0.6667, 0.1667, 0.3117], ["H", 0.8333, 0.5, 0.3117], ["H", 0.0, 0.8333, 0.3117], ["H", 1.0, 0.3333, 0.3117], ["Ga", 0.003, 0.5064, 0.0013], ["Ga", 0.1607, 0.8319, 0.0057], ["Ga", 0.004, 0.0032, 0.0004], ["Ga", 0.1731, 0.3611, 0.9991], ["Ga", 0.3252, 0.6564, 0.0004], ["Ga", 0.3308, 0.1727, 0.0009], ["Ga", 0.5059, 0.5068, 0.0008], ["Ga", 0.6656, 0.8314, 0.9994], ["Ga", 0.4837, 0.9904, 0.9984], ["Ga", 0.668, 0.3365, 0.9992], ["Ga", 0.8305, 0.6692, 0.0008], ["Ga", 0.8419, 0.1744, 0.999], ["N", 0.1667, 0.6676, 0.0151], ["N", 0.3302, 0.0053, 0.0131], ["N", 0.1652, 0.1795, 0.0108], ["N", 0.3429, 0.5025, 0.0148], ["N", 0.4953, 0.8306, 0.0104], ["N", 0.5013, 0.335, 0.0116], ["N", 0.6679, 0.6713, 0.0142], ["N", 0.8341, 0.0031, 0.0103], ["N", 0.6625, 0.1618, 0.0086], ["N", 0.8305, 0.5022, 0.0127], ["N", 0.9945, 0.8354, 0.014], ["N", 0.0004, 0.3384, 0.0135], ["Ga", 0.1667, 0.6653, 0.052], ["Ga", 0.3341, 0.0015, 0.0512], ["Ga", 0.1664, 0.1693, 0.05], ["Ga", 0.3345, 0.4998, 0.0515], ["Ga", 0.4992, 0.8322, 0.0498], ["Ga", 0.5006, 0.3344, 0.0503], ["Ga", 0.6666, 0.667, 0.0512], ["Ga", 0.8333, 0.0002, 0.0499], ["Ga", 0.6664, 0.1661, 0.0495], ["Ga", 0.833, 0.5005, 0.0506], ["Ga", 0.9978, 0.833, 0.0516], ["Ga", 0.0008, 0.334, 0.0509], ["N", 0.0, 0.5, 0.063], ["N", 0.1667, 0.8333, 0.063], ["N", 0.0, 0.0, 0.063], ["N", 0.1667, 0.3333, 0.063], ["N", 0.3333, 0.6667, 0.063], ["N", 0.3333, 0.1667, 0.063], ["N", 0.5, 0.5, 0.063], ["N", 0.6667, 0.8333, 0.063], ["N", 0.5, 0.0, 0.063], ["N", 0.6667, 0.3333, 0.063], ["N", 0.8333, 0.6667, 0.063], ["N", 0.8333, 0.1667, 0.063], ["Ga", 0.0, 0.5, 0.1011], ["Ga", 0.1667, 0.8333, 0.1011], ["Ga", 0.0, 0.0, 0.1011], ["Ga", 0.1667, 0.3333, 0.1011], ["Ga", 0.3333, 0.6667, 0.1011], ["Ga", 0.3333, 0.1667, 0.1011], ["Ga", 0.5, 0.5, 0.1011], ["Ga", 0.6667, 0.8333, 0.1011], ["Ga", 0.5, 0.0, 0.1011], ["Ga", 0.6667, 0.3333, 0.1011], ["Ga", 0.8333, 0.6667, 0.1011], ["Ga", 0.8333, 0.1667, 0.1011], ["N", 0.1667, 0.6667, 0.1136], ["N", 0.3333, 1.0, 0.1136], ["N", 0.1667, 0.1667, 0.1136], ["N", 0.3333, 0.5, 0.1136], ["N", 0.5, 0.8333, 0.1136], ["N", 0.5, 0.3333, 0.1136], ["N", 0.6667, 0.6667, 0.1136], ["N", 0.8333, 1.0, 0.1136], ["N", 0.6667, 0.1667, 0.1136], ["N", 0.8333, 0.5, 0.1136], ["N", 0.0, 0.8333, 0.1136], ["N", 1.0, 0.3333, 0.1136], ["Ga", 0.1667, 0.6667, 0.1517], ["Ga", 0.3333, 1.0, 0.1517], ["Ga", 0.1667, 0.1667, 0.1517], ["Ga", 0.3333, 0.5, 0.1517], ["Ga", 0.5, 0.8333, 0.1517], ["Ga", 0.5, 0.3333, 0.1517], ["Ga", 0.6667, 0.6667, 0.1517], ["Ga", 0.8333, 1.0, 0.1517], ["Ga", 0.6667, 0.1667, 0.1517], ["Ga", 0.8333, 0.5, 0.1517], ["Ga", 0.0, 0.8333, 0.1517], ["Ga", 1.0, 0.3333, 0.1517], ["N", 0.0, 0.5, 0.1642], ["N", 0.1667, 0.8333, 0.1642], ["N", 0.0, 0.0, 0.1642], ["N", 0.1667, 0.3333, 0.1642], ["N", 0.3333, 0.6667, 0.1642], ["N", 0.3333, 0.1667, 0.1642], ["N", 0.5, 0.5, 0.1642], ["N", 0.6667, 0.8333, 0.1642], ["N", 0.5, 0.0, 0.1642], ["N", 0.6667, 0.3333, 0.1642], ["N", 0.8333, 0.6667, 0.1642], ["N", 0.8333, 0.1667, 0.1642], ["Ga", 0.0, 0.5, 0.2023], ["Ga", 0.1667, 0.8333, 0.2023], ["Ga", 0.0, 0.0, 0.2023], ["Ga", 0.1667, 0.3333, 0.2023], ["Ga", 0.3333, 0.6667, 0.2023], ["Ga", 0.3333, 0.1667, 0.2023], ["Ga", 0.5, 0.5, 0.2023], ["Ga", 0.6667, 0.8333, 0.2023], ["Ga", 0.5, 0.0, 0.2023], ["Ga", 0.6667, 0.3333, 0.2023], ["Ga", 0.8333, 0.6667, 0.2023], ["Ga", 0.8333, 0.1667, 0.2023], ["N", 0.1667, 0.6667, 0.2147], ["N", 0.3333, 1.0, 0.2147], ["N", 0.1667, 0.1667, 0.2147], ["N", 0.3333, 0.5, 0.2147], ["N", 0.5, 0.8333, 0.2147], ["N", 0.5, 0.3333, 0.2147], ["N", 0.6667, 0.6667, 0.2147], ["N", 0.8333, 1.0, 0.2147], ["N", 0.6667, 0.1667, 0.2147], ["N", 0.8333, 0.5, 0.2147], ["N", 0.0, 0.8333, 0.2147], ["N", 1.0, 0.3333, 0.2147], ["H", 0.3333, 1.0, 0.2346], ["H", 0.1667, 0.1667, 0.2346], ["H", 0.3333, 0.5, 0.2346], ["H", 0.5, 0.8333, 0.2346], ["H", 0.6667, 0.6667, 0.2346], ["H", 0.6667, 0.1667, 0.2346], ["H", 0.8333, 0.5, 0.2346], ["H", 0.0, 0.8333, 0.2346], ["H", 1.0, 0.3333, 0.2346], ["N", 0.2334, 0.7085, 0.9346], ["N", 0.6158, 0.4542, 0.6531], ["P", 0.9278, 0.3517, 0.9491], ["N", 0.8671, 0.9488, 0.7395], ["P", 0.2494, 0.8331, 0.9516], ["Be", 0.6854, 0.9686, 0.7996], ["O", 0.7521, 0.7536, 0.8333], ["O", 0.3538, 0.7372, 0.58], ["N", 0.535, 0.3154, 0.8606], ["O", 0.5146, 0.6978, 0.8904], ["Be", 0.3579, 0.48, 0.6586], ["P", 0.1758, 0.151, 0.8975], ["P", 0.9082, 0.8342, 0.6763], ["O", 0.508, 0.6052, 0.6542], ["O", 0.5324, 0.5032, 0.8255], ["P", 0.5489, 0.9022, 0.7539], ["O", 0.0871, 0.9933, 0.8877], ["P", 0.2175, 0.5603, 0.9429], ["P", 0.261, 0.7819, 0.735], ["P", 0.6453, 0.6864, 0.8951], ["N", 0.6698, 0.8756, 0.7032], ["P", 0.2151, 0.3806, 0.8664], ["O", 0.7301, 0.0823, 0.8203], ["P", 0.7829, 0.0006, 0.721], ["P", 0.8444, 0.8021, 0.7312], ["P", 0.068, 0.4358, 0.8256], ["N", 0.5957, 0.3524, 0.9134], ["P", 0.16, 0.9035, 0.6442], ["N", 0.2397, 0.8204, 0.6417], ["O", 0.9542, 0.5881, 0.7784], ["N", 0.6937, 0.6719, 0.7262], ["O", 0.2126, 0.7054, 0.7638], ["O", 0.3266, 0.1874, 0.8947], ["P", 0.8006, 0.7843, 0.8053], ["O", 0.7967, 0.6629, 0.9652], ["O", 0.9505, 0.2971, 0.8123], ["O", 0.7481, 0.3107, 0.6529], ["N", 0.9308, 0.3589, 0.6173], ["P", 0.648, 0.4084, 0.8841], ["O", 0.8685, 0.5737, 0.8337], ["N", 0.6147, 0.7959, 0.5842], ["O", 0.6716, 0.8032, 0.9638], ["O", 0.328, 0.3395, 0.6461], ["P", 0.5148, 0.449, 0.8518], ["O", 0.7445, 0.6493, 0.7853], ["O", 0.3953, 0.9245, 0.964], ["P", 0.3965, 0.8603, 0.6481], ["P", 0.8546, 0.4105, 0.5985], ["Be", 0.9766, 0.7276, 0.8306], ["O", 0.0356, 0.0367, 0.5811], ["O", 0.7328, 0.2609, 0.7878], ["O", 0.1808, 0.8482, 0.7276], ["O", 0.9731, 0.9841, 0.8465], ["O", 0.9269, 0.4596, 0.9677], ["P", 0.5936, 0.7367, 0.7208], ["Be", 0.8259, 0.8602, 0.8555], ["N", 0.6118, 0.5402, 0.8778], ["P", 0.1, 0.557, 0.7749], ["O", 0.8005, 0.7236, 0.5789], ["P", 0.4899, 0.8304, 0.5957], ["O", 0.8961, 0.1942, 0.6568], ["N", 0.7246, 0.281, 0.5814], ["N", 0.4714, 0.8202, 0.6255], ["O", 0.4803, 0.017, 0.6545], ["Be", 0.0346, 0.9862, 0.6102], ["O", 0.2426, 0.0849, 0.8485], ["N", 0.8011, 0.3029, 0.929], ["O", 0.4083, 0.7843, 0.6735], ["O", 0.0664, 0.4284, 0.9326], ["N", 0.1275, 0.2479, 0.8844], ["P", 0.7826, 0.2341, 0.8121], ["O", 0.4645, 0.6291, 0.703], ["O", 0.0482, 0.441, 0.7568], ["O", 0.3524, 0.3756, 0.8603], ["N", 0.1596, 0.3254, 0.5816], ["O", 0.1426, 0.1291, 0.9276], ["O", 0.9171, 0.225, 0.9639], ["O", 0.2646, 0.5231, 0.6748], ["N", 0.2633, 0.0741, 0.6499], ["O", 0.939, 0.8249, 0.7058], ["P", 0.6678, 0.6671, 0.9536], ["O", 0.0474, 0.9815, 0.9653], ["N", 0.8027, 0.4489, 0.8788], ["P", 0.6567, 0.3649, 0.6374], ["O", 0.2543, 0.5203, 0.8778], ["O", 0.6899, 0.6772, 0.6214], ["N", 0.2645, 0.6735, 0.7154], ["N", 0.0149, 0.4729, 0.851], ["N", 0.2172, 0.5257, 0.9733], ["O", 0.218, 0.9463, 0.9352], ["O", 0.2961, 0.1828, 0.5831], ["Be", 0.371, 0.193, 0.8657], ["O", 0.3085, 0.158, 0.9639], ["P", 0.2055, 0.1904, 0.6488], ["N", 0.6769, 0.6617, 0.9234], ["O", 0.3221, 0.5418, 0.9266], ["P", 0.6456, 0.609, 0.6513], ["O", 0.1632, 0.3742, 0.8375], ["O", 0.6839, 0.0332, 0.7405], ["O", 0.8141, 0.1098, 0.5787], ["P", 0.6968, 0.125, 0.5912], ["N", 0.1157, 0.1463, 0.6215], ["O", 0.0686, 0.879, 0.6195], ["Be", 0.3653, 0.5999, 0.8991], ["O", 0.5469, 0.5318, 0.5824], ["O", 0.7702, 0.8911, 0.7942], ["N", 0.7749, 0.701, 0.6678], ["O", 0.1214, 0.1868, 0.6721], ["O", 0.7644, 0.4623, 0.6147], ["O", 0.5599, 0.9353, 0.7826], ["N", 0.9611, 0.8041, 0.8025], ["P", 0.8354, 0.2495, 0.6385], ["P", 0.905, 0.6927, 0.7784], ["P", 0.1664, 0.1987, 0.5918], ["P", 0.6581, 0.6774, 0.5923], ["O", 0.9539, 0.5273, 0.5805], ["O", 0.0459, 0.8352, 0.6664], ["O", 0.7121, 0.1197, 0.6215], ["O", 0.0706, 0.8251, 0.8524], ["P", 0.3395, 0.6505, 0.6924], ["O", 0.7605, 0.31, 0.8366], ["O", 0.8816, 0.1273, 0.7051], ["O", 0.6256, 0.321, 0.9622], ["O", 0.5328, 0.5398, 0.9651], ["O", 0.1301, 0.7833, 0.9712], ["P", 0.68, 0.3308, 0.9349], ["N", 0.1433, 0.5519, 0.8042], ["O", 0.5336, 0.234, 0.6266], ["O", 0.9299, 0.7559, 0.7506], ["N", 0.5436, 0.9955, 0.5831], ["O", 0.7698, 0.8133, 0.8825], ["O", 0.9089, 0.9642, 0.668], ["Be", 0.9547, 0.1212, 0.678], ["P", 0.1799, 0.051, 0.9494], ["P", 0.8654, 0.4571, 0.8508], ["O", 0.4172, 0.9076, 0.743], ["P", 0.0963, 0.9721, 0.8566], ["Be", 0.4266, 0.1136, 0.6449], ["N", 0.5308, 0.7559, 0.7475]]}, "structure_after_r2scan": {"lattice_angstrom": [[9.567, 5.524, 0.0], [-9.567, 5.524, 0.0], [0.0, 0.0, 51.357]], "sites_fractional": [["Ga", 0.9935, 0.4986, 0.5461], ["Ga", 0.1675, 0.8317, 0.542], ["Ga", 0.0028, 0.002, 0.5461], ["Ga", 0.1675, 0.3346, 0.5472], ["Ga", 0.3376, 0.6697, 0.5461], ["Ga", 0.3283, 0.169, 0.548], ["Ga", 0.5017, 0.4988, 0.5467], ["Ga", 0.663, 0.8298, 0.5467], ["Ga", 0.5042, 0.9961, 0.5465], ["Ga", 0.6701, 0.3226, 0.5475], ["Ga", 0.8264, 0.6666, 0.5458], ["Ga", 0.837, 0.1613, 0.5439], ["N", 0.1648, 0.6629, 0.5345], ["N", 0.3357, 0.0012, 0.536], ["N", 0.1662, 0.1661, 0.5324], ["N", 0.3362, 0.5024, 0.5346], ["N", 0.5011, 0.8332, 0.5324], ["N", 0.5026, 0.3293, 0.5359], ["N", 0.6626, 0.6653, 0.5324], ["N", 0.8334, 0.9916, 0.5333], ["N", 0.6668, 0.1602, 0.5324], ["N", 0.8265, 0.4985, 0.5341], ["N", 0.9999, 0.831, 0.5346], ["N", 0.999, 0.3355, 0.534], ["Ga", 0.1666, 0.6648, 0.4954], ["Ga", 0.3355, 0.0023, 0.496], ["Ga", 0.1668, 0.167, 0.4955], ["Ga", 0.334, 0.5001, 0.4963], ["Ga", 0.501, 0.8337, 0.4953], ["Ga", 0.5008, 0.3331, 0.4967], ["Ga", 0.6655, 0.6668, 0.4953], ["Ga", 0.8328, 0.9978, 0.4955], ["Ga", 0.6665, 0.166, 0.4952], ["Ga", 0.8314, 0.4994, 0.4959], ["Ga", 0.9986, 0.8334, 0.4955], ["Ga", 0.0005, 0.3336, 0.4958], ["N", 0.0, 0.5, 0.4833], ["N", 0.1667, 0.8333, 0.4833], ["N", 0.0, 0.0, 0.4833], ["N", 0.1667, 0.3333, 0.4833], ["N", 0.3333, 0.6667, 0.4833], ["N", 0.3333, 0.1667, 0.4833], ["N", 0.5, 0.5, 0.4833], ["N", 0.6667, 0.8333, 0.4833], ["N", 0.5, 0.0, 0.4833], ["N", 0.6667, 0.3333, 0.4833], ["N", 0.8333, 0.6667, 0.4833], ["N", 0.8333, 0.1667, 0.4833], ["Ga", 0.0, 0.5, 0.4452], ["Ga", 0.1667, 0.8333, 0.4452], ["Ga", 0.0, 0.0, 0.4452], ["Ga", 0.1667, 0.3333, 0.4452], ["Ga", 0.3333, 0.6667, 0.4452], ["Ga", 0.3333, 0.1667, 0.4452], ["Ga", 0.5, 0.5, 0.4452], ["Ga", 0.6667, 0.8333, 0.4452], ["Ga", 0.5, 0.0, 0.4452], ["Ga", 0.6667, 0.3333, 0.4452], ["Ga", 0.8333, 0.6667, 0.4452], ["Ga", 0.8333, 0.1667, 0.4452], ["N", 0.1667, 0.6667, 0.4327], ["N", 0.3333, 1.0, 0.4327], ["N", 0.1667, 0.1667, 0.4327], ["N", 0.3333, 0.5, 0.4327], ["N", 0.5, 0.8333, 0.4327], ["N", 0.5, 0.3333, 0.4327], ["N", 0.6667, 0.6667, 0.4327], ["N", 0.8333, 1.0, 0.4327], ["N", 0.6667, 0.1667, 0.4327], ["N", 0.8333, 0.5, 0.4327], ["N", 0.0, 0.8333, 0.4327], ["N", 1.0, 0.3333, 0.4327], ["Ga", 0.1667, 0.6667, 0.3946], ["Ga", 0.3333, 1.0, 0.3946], ["Ga", 0.1667, 0.1667, 0.3946], ["Ga", 0.3333, 0.5, 0.3946], ["Ga", 0.5, 0.8333, 0.3946], ["Ga", 0.5, 0.3333, 0.3946], ["Ga", 0.6667, 0.6667, 0.3946], ["Ga", 0.8333, 1.0, 0.3946], ["Ga", 0.6667, 0.1667, 0.3946], ["Ga", 0.8333, 0.5, 0.3946], ["Ga", 0.0, 0.8333, 0.3946], ["Ga", 1.0, 0.3333, 0.3946], ["N", 0.0, 0.5, 0.3821], ["N", 0.1667, 0.8333, 0.3821], ["N", 0.0, 0.0, 0.3821], ["N", 0.1667, 0.3333, 0.3821], ["N", 0.3333, 0.6667, 0.3821], ["N", 0.3333, 0.1667, 0.3821], ["N", 0.5, 0.5, 0.3821], ["N", 0.6667, 0.8333, 0.3821], ["N", 0.5, 0.0, 0.3821], ["N", 0.6667, 0.3333, 0.3821], ["N", 0.8333, 0.6667, 0.3821], ["N", 0.8333, 0.1667, 0.3821], ["Ga", 0.0, 0.5, 0.344], ["Ga", 0.1667, 0.8333, 0.344], ["Ga", 0.0, 0.0, 0.344], ["Ga", 0.1667, 0.3333, 0.344], ["Ga", 0.3333, 0.6667, 0.344], ["Ga", 0.3333, 0.1667, 0.344], ["Ga", 0.5, 0.5, 0.344], ["Ga", 0.6667, 0.8333, 0.344], ["Ga", 0.5, 0.0, 0.344], ["Ga", 0.6667, 0.3333, 0.344], ["Ga", 0.8333, 0.6667, 0.344], ["Ga", 0.8333, 0.1667, 0.344], ["N", 0.1667, 0.6667, 0.3316], ["N", 0.3333, 1.0, 0.3316], ["N", 0.1667, 0.1667, 0.3316], ["N", 0.3333, 0.5, 0.3316], ["N", 0.5, 0.8333, 0.3316], ["N", 0.5, 0.3333, 0.3316], ["N", 0.6667, 0.6667, 0.3316], ["N", 0.8333, 1.0, 0.3316], ["N", 0.6667, 0.1667, 0.3316], ["N", 0.8333, 0.5, 0.3316], ["N", 0.0, 0.8333, 0.3316], ["N", 1.0, 0.3333, 0.3316], ["H", 0.3333, 1.0, 0.3117], ["H", 0.1667, 0.1667, 0.3117], ["H", 0.3333, 0.5, 0.3117], ["H", 0.5, 0.8333, 0.3117], ["H", 0.6667, 0.6667, 0.3117], ["H", 0.6667, 0.1667, 0.3117], ["H", 0.8333, 0.5, 0.3117], ["H", 0.0, 0.8333, 0.3117], ["H", 1.0, 0.3333, 0.3117], ["Ga", 0.0044, 0.5053, 0.001], ["Ga", 0.1622, 0.8314, 0.0054], ["Ga", 0.0056, 0.0029, 0.9999], ["Ga", 0.1745, 0.3607, 0.9986], ["Ga", 0.3261, 0.655, 0.0001], ["Ga", 0.332, 0.1721, 0.0005], ["Ga", 0.5081, 0.5074, 0.0002], ["Ga", 0.6674, 0.831, 0.9994], ["Ga", 0.4843, 0.9892, 0.998], ["Ga", 0.6692, 0.3362, 0.9983], ["Ga", 0.8325, 0.6691, 0.0007], ["Ga", 0.8435, 0.174, 0.9989], ["N", 0.1678, 0.6668, 0.015], ["N", 0.3313, 0.0048, 0.0131], ["N", 0.1667, 0.1791, 0.0108], ["N", 0.3448, 0.5021, 0.0147], ["N", 0.4966, 0.83, 0.0105], ["N", 0.5029, 0.3349, 0.0113], ["N", 0.6697, 0.6711, 0.0143], ["N", 0.8361, 0.003, 0.0104], ["N", 0.6637, 0.1617, 0.0085], ["N", 0.8318, 0.5012, 0.0125], ["N", 0.9964, 0.8357, 0.014], ["N", 0.0019, 0.338, 0.0136], ["Ga", 0.1667, 0.6652, 0.0519], ["Ga", 0.3342, 0.0016, 0.051], ["Ga", 0.1666, 0.1696, 0.0497], ["Ga", 0.3348, 0.4997, 0.0513], ["Ga", 0.4992, 0.8321, 0.0496], ["Ga", 0.5008, 0.3345, 0.05], ["Ga", 0.6666, 0.6669, 0.0511], ["Ga", 0.8337, 0.0002, 0.0497], ["Ga", 0.6663, 0.166, 0.0492], ["Ga", 0.8329, 0.5003, 0.0503], ["Ga", 0.9978, 0.8331, 0.0514], ["Ga", 0.001, 0.3341, 0.0508], ["N", 0.0, 0.5, 0.063], ["N", 0.1667, 0.8333, 0.063], ["N", 0.0, 0.0, 0.063], ["N", 0.1667, 0.3333, 0.063], ["N", 0.3333, 0.6667, 0.063], ["N", 0.3333, 0.1667, 0.063], ["N", 0.5, 0.5, 0.063], ["N", 0.6667, 0.8333, 0.063], ["N", 0.5, 0.0, 0.063], ["N", 0.6667, 0.3333, 0.063], ["N", 0.8333, 0.6667, 0.063], ["N", 0.8333, 0.1667, 0.063], ["Ga", 0.0, 0.5, 0.1011], ["Ga", 0.1667, 0.8333, 0.1011], ["Ga", 0.0, 0.0, 0.1011], ["Ga", 0.1667, 0.3333, 0.1011], ["Ga", 0.3333, 0.6667, 0.1011], ["Ga", 0.3333, 0.1667, 0.1011], ["Ga", 0.5, 0.5, 0.1011], ["Ga", 0.6667, 0.8333, 0.1011], ["Ga", 0.5, 0.0, 0.1011], ["Ga", 0.6667, 0.3333, 0.1011], ["Ga", 0.8333, 0.6667, 0.1011], ["Ga", 0.8333, 0.1667, 0.1011], ["N", 0.1667, 0.6667, 0.1136], ["N", 0.3333, 1.0, 0.1136], ["N", 0.1667, 0.1667, 0.1136], ["N", 0.3333, 0.5, 0.1136], ["N", 0.5, 0.8333, 0.1136], ["N", 0.5, 0.3333, 0.1136], ["N", 0.6667, 0.6667, 0.1136], ["N", 0.8333, 1.0, 0.1136], ["N", 0.6667, 0.1667, 0.1136], ["N", 0.8333, 0.5, 0.1136], ["N", 0.0, 0.8333, 0.1136], ["N", 1.0, 0.3333, 0.1136], ["Ga", 0.1667, 0.6667, 0.1517], ["Ga", 0.3333, 1.0, 0.1517], ["Ga", 0.1667, 0.1667, 0.1517], ["Ga", 0.3333, 0.5, 0.1517], ["Ga", 0.5, 0.8333, 0.1517], ["Ga", 0.5, 0.3333, 0.1517], ["Ga", 0.6667, 0.6667, 0.1517], ["Ga", 0.8333, 1.0, 0.1517], ["Ga", 0.6667, 0.1667, 0.1517], ["Ga", 0.8333, 0.5, 0.1517], ["Ga", 0.0, 0.8333, 0.1517], ["Ga", 1.0, 0.3333, 0.1517], ["N", 0.0, 0.5, 0.1642], ["N", 0.1667, 0.8333, 0.1642], ["N", 0.0, 0.0, 0.1642], ["N", 0.1667, 0.3333, 0.1642], ["N", 0.3333, 0.6667, 0.1642], ["N", 0.3333, 0.1667, 0.1642], ["N", 0.5, 0.5, 0.1642], ["N", 0.6667, 0.8333, 0.1642], ["N", 0.5, 0.0, 0.1642], ["N", 0.6667, 0.3333, 0.1642], ["N", 0.8333, 0.6667, 0.1642], ["N", 0.8333, 0.1667, 0.1642], ["Ga", 0.0, 0.5, 0.2023], ["Ga", 0.1667, 0.8333, 0.2023], ["Ga", 0.0, 0.0, 0.2023], ["Ga", 0.1667, 0.3333, 0.2023], ["Ga", 0.3333, 0.6667, 0.2023], ["Ga", 0.3333, 0.1667, 0.2023], ["Ga", 0.5, 0.5, 0.2023], ["Ga", 0.6667, 0.8333, 0.2023], ["Ga", 0.5, 0.0, 0.2023], ["Ga", 0.6667, 0.3333, 0.2023], ["Ga", 0.8333, 0.6667, 0.2023], ["Ga", 0.8333, 0.1667, 0.2023], ["N", 0.1667, 0.6667, 0.2147], ["N", 0.3333, 1.0, 0.2147], ["N", 0.1667, 0.1667, 0.2147], ["N", 0.3333, 0.5, 0.2147], ["N", 0.5, 0.8333, 0.2147], ["N", 0.5, 0.3333, 0.2147], ["N", 0.6667, 0.6667, 0.2147], ["N", 0.8333, 1.0, 0.2147], ["N", 0.6667, 0.1667, 0.2147], ["N", 0.8333, 0.5, 0.2147], ["N", 0.0, 0.8333, 0.2147], ["N", 1.0, 0.3333, 0.2147], ["H", 0.3333, 1.0, 0.2346], ["H", 0.1667, 0.1667, 0.2346], ["H", 0.3333, 0.5, 0.2346], ["H", 0.5, 0.8333, 0.2346], ["H", 0.6667, 0.6667, 0.2346], ["H", 0.6667, 0.1667, 0.2346], ["H", 0.8333, 0.5, 0.2346], ["H", 0.0, 0.8333, 0.2346], ["H", 1.0, 0.3333, 0.2346], ["N", 0.2297, 0.7035, 0.9348], ["N", 0.6199, 0.4454, 0.6543], ["P", 0.9303, 0.348, 0.9489], ["N", 0.8677, 0.9424, 0.7397], ["P", 0.2471, 0.829, 0.9515], ["Be", 0.6873, 0.9677, 0.7992], ["O", 0.7677, 0.7563, 0.834], ["O", 0.356, 0.7355, 0.5799], ["N", 0.548, 0.3263, 0.8598], ["O", 0.5229, 0.7002, 0.8911], ["Be", 0.3607, 0.4704, 0.66], ["P", 0.1869, 0.1528, 0.8965], ["P", 0.9119, 0.8278, 0.6762], ["O", 0.5104, 0.5957, 0.6559], ["O", 0.5368, 0.5195, 0.8262], ["P", 0.5522, 0.9025, 0.7533], ["O", 0.1001, 0.9953, 0.887], ["P", 0.2196, 0.5577, 0.9427], ["P", 0.2636, 0.78, 0.7346], ["P", 0.6571, 0.6945, 0.8948], ["N", 0.6719, 0.8686, 0.7031], ["P", 0.226, 0.3842, 0.8661], ["O", 0.737, 0.0834, 0.8198], ["P", 0.7862, 0.9953, 0.7208], ["P", 0.8462, 0.7969, 0.731], ["P", 0.079, 0.4359, 0.8252], ["N", 0.6085, 0.362, 0.9127], ["P", 0.1631, 0.8956, 0.6444], ["N", 0.2424, 0.8121, 0.642], ["O", 0.9634, 0.5913, 0.779], ["N", 0.6945, 0.6669, 0.7264], ["O", 0.2199, 0.7065, 0.7637], ["O", 0.3383, 0.191, 0.8945], ["P", 0.8062, 0.7835, 0.8055], ["O", 0.8018, 0.6642, 0.9655], ["O", 0.9626, 0.2938, 0.8128], ["O", 0.7529, 0.304, 0.6534], ["N", 0.9343, 0.3563, 0.6175], ["P", 0.6627, 0.417, 0.8831], ["O", 0.8852, 0.5784, 0.8334], ["N", 0.615, 0.7891, 0.5842], ["O", 0.6773, 0.8052, 0.9641], ["O", 0.3332, 0.3322, 0.6469], ["P", 0.5265, 0.4599, 0.8518], ["O", 0.7502, 0.6458, 0.7861], ["O", 0.3925, 0.9179, 0.9644], ["P", 0.3989, 0.8521, 0.6485], ["P", 0.8573, 0.4076, 0.5991], ["Be", 0.9883, 0.7334, 0.8297], ["O", 0.0379, 0.0321, 0.5815], ["O", 0.7506, 0.267, 0.7871], ["O", 0.183, 0.8464, 0.7277], ["O", 0.9846, 0.9911, 0.8464], ["O", 0.9304, 0.4565, 0.9676], ["P", 0.5937, 0.7307, 0.7212], ["Be", 0.8376, 0.8679, 0.8553], ["N", 0.6275, 0.5503, 0.8776], ["P", 0.1061, 0.5581, 0.7746], ["O", 0.8008, 0.7165, 0.5795], ["P", 0.4919, 0.8254, 0.5961], ["O", 0.905, 0.1911, 0.6565], ["N", 0.7284, 0.2779, 0.5816], ["N", 0.4731, 0.8119, 0.6256], ["O", 0.4839, 0.0085, 0.6546], ["Be", 0.0395, 0.9804, 0.6106], ["O", 0.254, 0.0952, 0.848], ["N", 0.8036, 0.2981, 0.9291], ["O", 0.4099, 0.7741, 0.6734], ["O", 0.0703, 0.4233, 0.9327], ["N", 0.1375, 0.25, 0.884], ["P", 0.7953, 0.2357, 0.8115], ["O", 0.4645, 0.6217, 0.704], ["O", 0.0537, 0.4422, 0.7566], ["O", 0.3647, 0.3795, 0.8614], ["N", 0.164, 0.3221, 0.5823], ["O", 0.151, 0.1294, 0.9269], ["O", 0.921, 0.2228, 0.9643], ["O", 0.2657, 0.5127, 0.6757], ["N", 0.2676, 0.0661, 0.65], ["O", 0.9409, 0.8199, 0.7058], ["P", 0.6749, 0.6704, 0.9533], ["O", 0.0503, 0.9831, 0.9649], ["N", 0.8158, 0.4519, 0.8783], ["P", 0.6603, 0.3576, 0.6381], ["O", 0.2641, 0.5222, 0.8781], ["O", 0.6841, 0.6655, 0.6217], ["N", 0.2646, 0.669, 0.7153], ["N", 0.0269, 0.4708, 0.8511], ["N", 0.219, 0.5237, 0.9732], ["O", 0.2187, 0.9423, 0.9351], ["O", 0.2986, 0.1781, 0.5832], ["Be", 0.3824, 0.205, 0.8651], ["O", 0.3109, 0.1538, 0.964], ["P", 0.2112, 0.1833, 0.6495], ["N", 0.688, 0.6695, 0.9234], ["O", 0.3279, 0.5439, 0.9271], ["P", 0.6471, 0.5993, 0.6524], ["O", 0.1801, 0.3803, 0.837], ["O", 0.6879, 0.0311, 0.7395], ["O", 0.8188, 0.108, 0.5788], ["P", 0.7012, 0.1219, 0.5916], ["N", 0.1212, 0.14, 0.6219], ["O", 0.0704, 0.8715, 0.62], ["Be", 0.3739, 0.5997, 0.8992], ["O", 0.547, 0.5255, 0.5823], ["O", 0.7657, 0.8836, 0.7947], ["N", 0.7798, 0.6937, 0.6676], ["O", 0.1261, 0.1778, 0.6727], ["O", 0.7666, 0.4574, 0.6152], ["O", 0.5642, 0.9395, 0.7818], ["N", 0.9688, 0.8088, 0.8018], ["P", 0.8412, 0.2451, 0.6388], ["P", 0.9109, 0.6933, 0.7784], ["P", 0.1691, 0.1939, 0.5925], ["P", 0.6579, 0.6702, 0.5928], ["O", 0.9555, 0.5247, 0.5809], ["O", 0.0504, 0.8285, 0.6669], ["O", 0.7184, 0.1148, 0.6217], ["O", 0.0851, 0.8332, 0.8511], ["P", 0.3398, 0.6418, 0.693], ["O", 0.7739, 0.314, 0.836], ["O", 0.8855, 0.1199, 0.7046], ["O", 0.6303, 0.3196, 0.9616], ["O", 0.5391, 0.5427, 0.9648], ["O", 0.1284, 0.7815, 0.9713], ["P", 0.6861, 0.3327, 0.9341], ["N", 0.1513, 0.5527, 0.8039], ["O", 0.5387, 0.2266, 0.627], ["O", 0.9296, 0.7493, 0.7502], ["N", 0.5484, 0.9919, 0.5834], ["O", 0.7788, 0.8246, 0.8826], ["O", 0.9121, 0.9569, 0.6675], ["Be", 0.9595, 0.1134, 0.6779], ["P", 0.1824, 0.0498, 0.9488], ["P", 0.8795, 0.4599, 0.8501], ["O", 0.4212, 0.9066, 0.7418], ["P", 0.1088, 0.9788, 0.8556], ["Be", 0.4311, 0.1058, 0.6453], ["N", 0.5345, 0.7555, 0.7476]]}, "definitions": "The barrier for holes is the channel's valence edge less the insulator's, and that for electrons is the insulator's conduction edge less the channel's. By our own rule, the glass's valence edge passes over one filled level for every 20 anions, which in oxides usually puts it 0.2 to 0.7 eV under the highest, and with nitrogen can put it further. Its conduction edge passes over up to as many empty levels that are spread over fewer than ten atoms.", "notes_on_the_results": {"why_null": "Most of this design's stacks have no gap, so charge can cross their interfaces and pin the line-up. The mean barriers are left null, as are those of each stack with no gap."}, "run_times": ["r²SCAN and HSE06 on the channel's crystal (4 atoms): 11 s on 16 vCPUs (Intel Xeon).", "melt, quench and vibrations of the glass with PET-MAD, 6 runs (117 atoms): 3,061 to 3,992 s each on 4 vCPUs (AMD EPYC).", "r²SCAN relaxation of the glass in the DFT code, 6 runs (117 atoms): 404 to 1,073 s each on 16 vCPUs (Intel Xeon).", "levels of the glass in the DFT code, once with HSE06 and twice with dielectric-dependent PBE0, 6 runs (117 atoms): 162 to 527 s each on 16 vCPUs (AMD EPYC, Intel Xeon).", "melt and quench of the insulator on the channel with PET-MAD, 10 runs (307 atoms): 1,190 to 2,684 s each on 16 vCPUs (AMD EPYC, Intel Xeon).", "r²SCAN relaxation of the stack in the DFT code, 10 runs (397 atoms): 537 to 1,318 s each on 16 vCPUs (AMD EPYC, Intel Xeon)."]}